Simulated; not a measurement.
{"formula": "YRuSb2", "space_group": "P4/nmm", "property": "optical response and colour of a metal", "method": {"name": "r²SCAN", "program": "dft", "known_error": "In our tests on 21 metals, its reflectance near 633 nm missed the measured one by 4 percentage points in the median, but by 19 to 28 in copper, TiN and AuAl₂, and in an earlier test by 38 in VN."}, "notes": ["The spectrum is that of independent particles, without local fields or spin–orbit coupling. The free electrons' damping isn't calculated, but taken as 0.1 eV. The transitions between bands are smeared by 0.1 eV, and their lifetimes, which would smooth peaks and dips, are left out.", "A reflectance is a flat surface's at normal incidence, and the colour is that of its mirror reflection in daylight. They and ε are means over polarisations. The film is free-standing and has that mean ε, and the sunlight is AM1.5G. The sphere is far smaller than the wavelength, and a value for a range is a mean over photon energy.", "The lowest plasmon is taken as the first energy at which ε₁ rises through zero with an ε₂ under 2, or under 5 if that zero is sharp. The strongest peak of energy loss can lie far higher. Over 8 eV ε₁ often grazes zero, so the plasmon can be many eV wide, and another zero could have counted. Its energy hasn't been tested against measurement."], "values": {"unscreened_plasma_energy_of_free_electrons_eV": 4.6, "least_unscreened_plasma_energy_over_polarisations_eV": 2.49, "polarisation_of_plasmon_and_onset": "across c", "lowest_plasmon_eV": 16.97, "interband_onset_eV": null, "reflectance_percent": {"450 nm": 48, "550 nm": 52, "633 nm": 56, "650 nm": 57}, "permittivity_at_633_nm": {"ε1": -7.7, "ε2": 16}, "interband_ε2": {"0.5 eV": 85, "0.75 eV": 63, "1 eV": 36, "1.25 eV": 22, "1.5 eV": 22, "2 eV": 15, "3 eV": 9.2, "5 eV": 8.6}, "plasmonic_quality_−ε1/ε2_at_633_nm": 0.48, "colour_CIELAB": {"L*": 78, "a*": 1, "b*": 5, "C*": 5}, "sunlight_absorbed_by_an_opaque_piece_percent": 39, "daylight_through_a_10_nm_film_percent": 33, "width_of_hyperbolic_range_eV": 0.0, "absorption_of_a_small_sphere_in_water_um2_per_um3": {"400 to 700 nm": 19, "700 to 1350 nm": 6.0}, "mean_interband_ε2_from_800_to_2500_nm": 42}, "structure": {"origin_choice": 2, "cell": {"a": 4.384, "c": 9.589}, "sites": [["Y", "2c", 0.25, 0.25, 0.244], ["Ru", "2a", 0.75, 0.25, 0], ["Sb", "2b", 0.75, 0.25, 0.5], ["Sb", "2c", 0.25, 0.25, 0.8515]], "relaxed_in": "r²SCAN", "starting_structure": "a calculated one from the Alexandria database"}, "ground_state": {"method": "r²SCAN", "program": "dft", "energy_above_hull_meV_per_atom": 83, "magnetic_order": "none"}, "notes_on_the_results": {"notes": ["The free electrons' plasma energy is 4.60 eV (5.3 across c and 2.5 along c). The plasmon is given for light polarised across c, where the crystal conducts best. That polarisation's ε₁ first rises through zero at 3.62 eV, but with an ε₂ of 7.6 that is too damped to count as a plasmon. The lowest zero that is sharp, or has little loss, is the plasmon at 16.97 eV.", "Up to 8 eV, the mean ε₂ of the transitions between bands has local peaks of 11 at 4.0 eV and 8.3 at 6.8 eV. For light polarised across c, the ε₂ of the transitions between bands is already over 1 at 0.3 eV, the lowest energy that is looked at, so no onset is given. A clear window, in which it stays under 1 just above the plasmon, is looked for only where the plasmon lies under 5 eV.", "At 633 nm, by axis, ε is −12 + 20i across c and 0.93 + 7.5i along c. Depending on the polarisation, it reflects 67% across c and 35% along c, a contrast of 32 points.", "Between 0.5 and 5 eV, a small sphere of it in water absorbs with its most prominent peak at 3.56 eV, where its cross-section for each volume is 37 μm² per μm³ and ε is −0.76 + 7.9i for the polarisation that absorbs most. By 5 eV that cross-section has risen further, to 58. The sphere's plasmon needs ε₁ near −3.5 and a small ε₂.", "From 1.90 eV to 3.62 eV, ε₁ is negative for one polarisation and positive for another, and that is the widest of several such stretches. But to count as hyperbolic it has to be larger in size than ε₂ in both, and no such range is 0.05 eV wide. Within that stretch it comes nearest at 2.44 eV, where ε is −6.9 + 12i across c and 4.5 + 8.1i along c."]}, "run_times": {"this_property": ["r²SCAN single point with independent-particle optics (8 atoms, 294 k-points, 147-point k-mesh for the optics, 130 bands, k·p interpolation between the k-points): 74 s on 4 vCPUs (AMD EPYC)."]}}